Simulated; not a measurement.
{"series": "Responses to fields and strains: Fluorite oxides, in a cell of 32 formula units, as a (111) film at 0% strain", "what_changes": "the host", "about": "These values are gathered from the members' own records, and the series may have further members that aren't given here. A pair of members is compared in the methods that have both. The methods disagree on it if two put it in opposite orders, each by more than any stated margin, and it's otherwise too close to tell if one is within that margin. Signs are counted likewise. A percentage is null where the mean size is within the margin. Agreement between methods doesn't show that they're right.", "quantities": [{"quantity": "the polar phase's static permittivity normal to the film", "methods_and_checks": ["DFT, for one domain at 0 K, from structures that the learned potential PET-MAD proposed. Each functional has its own relaxations. Against measurements, the static permittivity of stress-free cells in r²SCAN+rVV10 had errors of −31 to +145% (8 values) in HfO2 and its alloys and −11 to +27% (6 values) in ZrO2 and its alloys."], "members": [{"member": "Hf0.5Zr0.5O2", "r²SCAN+rVV10": 23.0, "r²SCAN": 23.7, "PBEsol": 24.3, "LDA": 22.8}, {"member": "HfO2", "r²SCAN+rVV10": 21.0, "r²SCAN": 21.7, "PBEsol": 22.3, "LDA": 21.2}, {"member": "ZrO2", "r²SCAN+rVV10": 25.1, "r²SCAN": 25.9, "PBEsol": 26.4, "LDA": 24.6}], "agreement": {"margin": 0.2, "all methods": {"on_each_member's_sign": {"agree": 3, "disagree": 0}, "on_each_pair's_order": {"agree": 3, "disagree": 0}}, "r²SCAN against r²SCAN+rVV10": {"on_each_member's_sign": {"agree": 3, "disagree": 0}, "on_each_pair's_order": {"agree": 3, "disagree": 0}, "mean_difference": 0.733, "mean_absolute_difference_as_percent_of_the_mean_size": 3.2, "mean_absolute_difference_in_changes_between_members_as_percent_of_their_mean_size": 2.4}, "PBEsol against r²SCAN+rVV10": {"on_each_member's_sign": {"agree": 3, "disagree": 0}, "on_each_pair's_order": {"agree": 3, "disagree": 0}, "mean_difference": 1.3, "mean_absolute_difference_as_percent_of_the_mean_size": 5.6, "mean_absolute_difference_in_changes_between_members_as_percent_of_their_mean_size": 0.0}, "LDA against r²SCAN+rVV10": {"on_each_member's_sign": {"agree": 3, "disagree": 0}, "on_each_pair's_order": {"agree": 3, "disagree": 0}, "mean_difference": -0.167, "mean_absolute_difference_as_percent_of_the_mean_size": 1.3, "mean_absolute_difference_in_changes_between_members_as_percent_of_their_mean_size": 17.1}}}, {"quantity": "the polar phase's e33, in C/m²", "methods_and_checks": ["DFT, for one domain at 0 K, from structures that the learned potential PET-MAD proposed. Each functional has its own relaxations. Signs are for an axis along the polarisation, as counted from the fluorite structure. This quantity wasn't checked against measurements in HfO2 or ZrO2."], "members": [{"member": "Hf0.5Zr0.5O2", "r²SCAN+rVV10": -1.51, "r²SCAN": -1.37, "PBEsol": -1.44, "LDA": -1.61}, {"member": "HfO2", "r²SCAN+rVV10": -1.4, "r²SCAN": -1.28, "PBEsol": -1.34, "LDA": -1.47}, {"member": "ZrO2", "r²SCAN+rVV10": -1.67, "r²SCAN": -1.49, "PBEsol": -1.57, "LDA": -1.78}], "agreement": {"margin": 0.015, "all methods": {"on_each_member's_sign": {"agree": 3, "disagree": 0}, "on_each_pair's_order": {"agree": 3, "disagree": 0}}, "r²SCAN against r²SCAN+rVV10": {"on_each_member's_sign": {"agree": 3, "disagree": 0}, "on_each_pair's_order": {"agree": 3, "disagree": 0}, "mean_difference": 0.147, "mean_absolute_difference_as_percent_of_the_mean_size": 9.6, "mean_absolute_difference_in_changes_between_members_as_percent_of_their_mean_size": 22.2}, "PBEsol against r²SCAN+rVV10": {"on_each_member's_sign": {"agree": 3, "disagree": 0}, "on_each_pair's_order": {"agree": 3, "disagree": 0}, "mean_difference": 0.0767, "mean_absolute_difference_as_percent_of_the_mean_size": 5.0, "mean_absolute_difference_in_changes_between_members_as_percent_of_their_mean_size": 14.8}, "LDA against r²SCAN+rVV10": {"on_each_member's_sign": {"agree": 3, "disagree": 0}, "on_each_pair's_order": {"agree": 3, "disagree": 0}, "mean_difference": -0.0933, "mean_absolute_difference_as_percent_of_the_mean_size": 6.1, "mean_absolute_difference_in_changes_between_members_as_percent_of_their_mean_size": 14.8}}}, {"quantity": "the polar phase's d33 with its plane clamped, in pm/V", "methods_and_checks": ["DFT, for one domain at 0 K, from structures that the learned potential PET-MAD proposed. Each functional has its own relaxations. Signs are for an axis along the polarisation, as counted from the fluorite structure. This quantity wasn't checked against measurements in HfO2 or ZrO2."], "members": [{"member": "Hf0.5Zr0.5O2", "r²SCAN+rVV10": -2.18, "r²SCAN": -2.38, "PBEsol": -2.06, "LDA": -1.77}, {"member": "HfO2", "r²SCAN+rVV10": -1.78, "r²SCAN": -1.98, "PBEsol": -1.74, "LDA": -1.45}, {"member": "ZrO2", "r²SCAN+rVV10": -2.36, "r²SCAN": -2.54, "PBEsol": -2.19, "LDA": -1.89}], "agreement": {"margin": 0.05, "all methods": {"on_each_member's_sign": {"agree": 3, "disagree": 0}, "on_each_pair's_order": {"agree": 3, "disagree": 0}}, "r²SCAN against r²SCAN+rVV10": {"on_each_member's_sign": {"agree": 3, "disagree": 0}, "on_each_pair's_order": {"agree": 3, "disagree": 0}, "mean_difference": -0.193, "mean_absolute_difference_as_percent_of_the_mean_size": 9.2, "mean_absolute_difference_in_changes_between_members_as_percent_of_their_mean_size": 3.4}, "PBEsol against r²SCAN+rVV10": {"on_each_member's_sign": {"agree": 3, "disagree": 0}, "on_each_pair's_order": {"agree": 3, "disagree": 0}, "mean_difference": 0.11, "mean_absolute_difference_as_percent_of_the_mean_size": 5.2, "mean_absolute_difference_in_changes_between_members_as_percent_of_their_mean_size": 22.4}, "LDA against r²SCAN+rVV10": {"on_each_member's_sign": {"agree": 3, "disagree": 0}, "on_each_pair's_order": {"agree": 3, "disagree": 0}, "mean_difference": 0.403, "mean_absolute_difference_as_percent_of_the_mean_size": 19.1, "mean_absolute_difference_in_changes_between_members_as_percent_of_their_mean_size": 24.1}}}, {"quantity": "the tetragonal phase's static permittivity normal to the film, with its fourfold axis at about 55° to the film's normal", "methods_and_checks": ["DFT, for one domain at 0 K, from structures that the learned potential PET-MAD proposed. Each functional has its own relaxations. Against measurements, the static permittivity of stress-free cells in r²SCAN+rVV10 had errors of −31 to +145% (8 values) in HfO2 and its alloys and −11 to +27% (6 values) in ZrO2 and its alloys."], "members": [{"member": "Hf0.5Zr0.5O2", "r²SCAN+rVV10": 66.4, "r²SCAN": 85.7, "PBEsol": 68.5, "LDA": 48.3}, {"member": "HfO2", "r²SCAN+rVV10": 99.1, "r²SCAN": 168.5, "PBEsol": 103.1, "LDA": 62.5}, {"member": "ZrO2", "r²SCAN+rVV10": 50.9, "r²SCAN": 59.2, "PBEsol": 53.3, "LDA": 40.9}], "agreement": {"margin": 0.6, "all methods": {"on_each_member's_sign": {"agree": 3, "disagree": 0}, "on_each_pair's_order": {"agree": 3, "disagree": 0}}, "r²SCAN against r²SCAN+rVV10": {"on_each_member's_sign": {"agree": 3, "disagree": 0}, "on_each_pair's_order": {"agree": 3, "disagree": 0}, "mean_difference": 32.3, "mean_absolute_difference_as_percent_of_the_mean_size": 44.8, "mean_absolute_difference_in_changes_between_members_as_percent_of_their_mean_size": 126.8}, "PBEsol against r²SCAN+rVV10": {"on_each_member's_sign": {"agree": 3, "disagree": 0}, "on_each_pair's_order": {"agree": 3, "disagree": 0}, "mean_difference": 2.83, "mean_absolute_difference_as_percent_of_the_mean_size": 3.9, "mean_absolute_difference_in_changes_between_members_as_percent_of_their_mean_size": 3.9}, "LDA against r²SCAN+rVV10": {"on_each_member's_sign": {"agree": 3, "disagree": 0}, "on_each_pair's_order": {"agree": 3, "disagree": 0}, "mean_difference": -21.6, "mean_absolute_difference_as_percent_of_the_mean_size": 29.9, "mean_absolute_difference_in_changes_between_members_as_percent_of_their_mean_size": 55.2}}}, {"quantity": "the monoclinic phase's static permittivity normal to the film, with its long axis (when stress-free) at about 55° to the film's normal, its twofold axis at about 55° to the film's normal and the normal within its acute angle", "methods_and_checks": ["DFT, for one domain at 0 K, from structures that the learned potential PET-MAD proposed. Each functional has its own relaxations. Against measurements, the static permittivity of stress-free cells in r²SCAN+rVV10 had errors of −31 to +145% (8 values) in HfO2 and its alloys and −11 to +27% (6 values) in ZrO2 and its alloys."], "members": [{"member": "Hf0.5Zr0.5O2", "note": "In every method the monoclinic cell lies 27 to 32% of the way from the pure phase to the tetragonal phase, so its permittivity can be far from an undistorted one's.", "r²SCAN+rVV10": 21.6, "r²SCAN": 22.0, "PBEsol": 22.1, "LDA": 21.0}, {"member": "HfO2", "note": "In r²SCAN+rVV10, r²SCAN and LDA the monoclinic cell lies 25 to 27% of the way from the pure phase to the tetragonal phase, so its permittivity can be far from an undistorted one's.", "r²SCAN+rVV10": 20.1, "r²SCAN": 20.7, "PBEsol": 20.8, "LDA": 19.6}, {"member": "ZrO2", "note": "In every method the monoclinic cell lies 32 to 38% of the way from the pure phase to the tetragonal phase, so its permittivity can be far from an undistorted one's.", "r²SCAN+rVV10": 22.9, "r²SCAN": 22.9, "PBEsol": 23.2, "LDA": 22.7}], "agreement": {"margin": 0.2, "all methods": {"on_each_member's_sign": {"agree": 3, "disagree": 0}, "on_each_pair's_order": {"agree": 3, "disagree": 0}}, "r²SCAN against r²SCAN+rVV10": {"on_each_member's_sign": {"agree": 3, "disagree": 0}, "on_each_pair's_order": {"agree": 3, "disagree": 0}, "mean_difference": 0.333, "mean_absolute_difference_as_percent_of_the_mean_size": 1.5, "mean_absolute_difference_in_changes_between_members_as_percent_of_their_mean_size": 21.4}, "PBEsol against r²SCAN+rVV10": {"on_each_member's_sign": {"agree": 3, "disagree": 0}, "on_each_pair's_order": {"agree": 3, "disagree": 0}, "mean_difference": 0.5, "mean_absolute_difference_as_percent_of_the_mean_size": 2.3, "mean_absolute_difference_in_changes_between_members_as_percent_of_their_mean_size": 14.3}, "LDA against r²SCAN+rVV10": {"on_each_member's_sign": {"agree": 3, "disagree": 0}, "on_each_pair's_order": {"agree": 3, "disagree": 0}, "mean_difference": -0.433, "mean_absolute_difference_as_percent_of_the_mean_size": 2.0, "mean_absolute_difference_in_changes_between_members_as_percent_of_their_mean_size": 14.3}}}]}